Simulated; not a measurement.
{"formula": "Cs3CeF7", "space_group": "Cm", "property": "band gap", "method": {"name": "HSE06, without phonons or spin–orbit coupling, but for the values that name the coupling", "program": "dft", "known_error": "In our three tests on gaps that end in an empty f level, HSE06 without spin–orbit coupling lay 0 to 1.1 eV above the measured optical gap."}, "notes": ["The change that spin–orbit coupling makes to the gap is from HSE06 made self-consistent with it.", "Coordinates of k are in the reciprocal axes of the conventional cell."], "structure": {"cell": {"a": 9.402, "b": 8.981, "c": 7.652, "beta": 124.15}, "sites": [["Cs", "2a", 0, 0, 0], ["Cs", "4b", 0.0014, 0.2617, 0.5033], ["Ce", "2a", 0.4557, 0, 0.9708], ["F", "2a", 0.1654, 0, 0.7668], ["F", "2a", 0.3701, 0, 0.19], ["F", "2a", 0.6251, 0, 0.8534], ["F", "4b", 0.1266, 0.3298, 0.2068], ["F", "4b", 0.3753, 0.2074, 0.7766]], "relaxed_in": "r²SCAN", "starting_structure": "a guess, made by putting other elements into another crystal's structure, and relaxing or resizing it with learned potentials"}, "values": {"band_gap_eV": 5.14, "gap_type": "direct", "valence_top_at": "zone-boundary point k = (0, 1, 0)", "conduction_bottom_at": "zone-boundary point k = (0, 1, 0)", "least_direct_gap_eV": 5.14, "band_gap_with_spin_orbit_eV": 4.97, "valence_top_with_spin_orbit_at": "near k = (0.25, 0.42, −0.21)", "conduction_bottom_with_spin_orbit_at": "near k = (0.25, 0.42, −0.21)", "least_direct_gap_with_spin_orbit_eV": 4.97}, "ground_state": {"method": "r²SCAN", "program": "dft", "energy_above_hull_meV_per_atom": 0, "band_gap_eV": 3.34, "magnetic_order": "none"}, "notes_on_the_results": {"notes": ["The valence bands are as high at a point near k = (0.27, 0.4, −0.22), to within 0.01 eV.", "The conduction bands are as low at the zone-boundary point k = (0, 0, 0.5), to within 0.01 eV."]}, "run_times": {"this_property": ["HSE06 single point with band energies (11 atoms, 3×3×3 k-mesh, bands at 7 k-points): 84 s on 16 vCPUs (AMD EPYC).", "r²SCAN+SOC single point with band energies (11 atoms, 3×3×3 k-mesh, with a search for the band edges over many further k-points): 7 s on 16 vCPUs (AMD EPYC).", "HSE06+SOC single point with band energies (11 atoms, 3×3×3 k-mesh, bands at 4 k-points): 7.6 min on 16 vCPUs (Intel Xeon).", "Together these used 2.4 vCPU-hours."]}}